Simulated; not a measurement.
{"formula": "RbVOF3", "space_group": "Pbam", "property": "band gap", "method": {"name": "HSE06, without phonons or spin–orbit coupling", "program": "dft", "known_error": "In our tests on seven magnetic oxides of Ti or V, HSE06's gap was 0.9 to 2.2 eV wider than the measured one."}, "notes": ["Whether the gap is direct is judged in the zone of the magnetic cell, which is twice as large as the crystal's primitive cell and folds its bands.", "Excitations within a partly filled d shell can absorb light far below this gap.", "The remaining notes are on the crystal's structure and ground state.", "r²SCAN+U can choose the wrong magnetic order, or give one to a crystal that really has none.", "A U can give moments to a compound with one d electron that really has none, as it does the metal SrVO₃, and VO₂, whose ions really pair."], "structure": {"cell": {"a": 8.601, "b": 11.533, "c": 3.88}, "sites": [["Rb", "4g", 0.0101, 0.2191, 0], ["V", "4h", 0.1928, 0.4827, 0.5], ["O", "4h", 0.1564, 0.0637, 0.5], ["F", "4g", 0.1656, 0.4658, 0], ["F", "4h", 0.0322, 0.6035, 0.5], ["F", "4h", 0.234, 0.8291, 0.5]], "relaxed_in": "r²SCAN+U (U = 1 eV on V)", "starting_structure": "a measured one from the Crystallography Open Database"}, "values": {"band_gap_eV": 4.38, "gap_type": "direct", "least_direct_gap_eV": 4.38, "sizes_of_the_largest_moments_within_atomic_spheres_μB": {"V": 0.73, "O": 0.11}}, "ground_state": {"method": "r²SCAN+U", "program": "dft", "energy_above_hull_meV_per_atom": 2, "band_gap_eV": 2.55, "magnetic_order": "antiferromagnetic"}, "run_times": {"this_property": ["HSE06 single point with band energies (48 atoms, 12 k-points, bands at 4 k-points, spin-polarised): 69 s on 32 vCPUs (AMD EPYC)."]}}